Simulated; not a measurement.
{"formula": "CaMg2Ti2O7", "space_group": "Imm2", "property": "band gap", "method": {"name": "HSE06, without phonons or spin–orbit coupling, but for the values that name the coupling", "program": "dft", "known_error": "In our tests on 25 oxides of early transition metals to which it gave 2 to 4 eV, HSE06 missed the measured gap, mostly an edge of absorption, by 0.4 eV on average, and was usually too wide."}, "notes": ["HSE06's band edges were sought on its k-mesh, at points where the ground state's bands lie at or near their edges, and where its own levels pointed to a narrower gap. So a place that symmetry doesn't fix is usually taken from those bands, and is only rough.", "Coordinates of k are in the reciprocal axes of the conventional cell."], "values": {"band_gap_eV": 3.95, "gap_type": "indirect", "valence_top_at": "zone-boundary point k = (0.5, 0, 0.5)", "conduction_bottom_at": "zone-boundary point k = (0, 1, 0)", "least_direct_gap_eV": 4.87, "least_direct_gap_at": "near k = (0.07, 0.46, 0.01)", "band_gap_with_spin_orbit_eV": 3.95}, "structure": {"cell": {"a": 3.921, "b": 16.322, "c": 4.128}, "sites": [["Ca", "2a", 0, 0, 0], ["Mg", "4d", 0, 0.2522, 0.3994], ["Ti", "4d", 0, 0.3874, 0.9455], ["O", "2b", 0, 0.5, 0.847], ["O", "4d", 0, 0.1162, 0.387], ["O", "4d", 0, 0.2672, 0.8951], ["O", "4d", 0, 0.3859, 0.3789]], "relaxed_in": "r²SCAN", "starting_structure": "a calculated one from the Alexandria database"}, "ground_state": {"method": "r²SCAN", "program": "dft", "energy_above_hull_meV_per_atom": 67, "band_gap_eV": 2.78, "magnetic_order": "none"}, "notes_on_the_results": {"notes": ["Spin–orbit coupling doesn't change the gap in r²SCAN on this structure, and so is taken not to change HSE06's."]}, "run_times": {"this_property": ["HSE06 single point with band energies (12 atoms, 64 k-points, bands at 3 k-points): 16 s on 16 vCPUs (AMD EPYC).", "r²SCAN+SOC single point with band energies (12 atoms, 64 k-points, with a search for the band edges over many further k-points): 24 s on 16 vCPUs (AMD EPYC).", "Together these used 11 vCPU-minutes.", "Of these, the runs added for a study of the band edges with spin–orbit coupling (methods run: r²SCAN+SOC) used 6.4 vCPU-minutes.", "A calculation may also rest on runs that weren't added for it."]}}